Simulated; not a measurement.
{"formula": "ZrFe2P2", "space_group": "P-3m1", "property": "orbital make-up of the electronic states", "method": {"name": "r²SCAN, with Löwdin's projections of the states", "program": "our DFT code", "known_error": "In our tests on 61 crystals, our DFT code and VASP agreed within 0.05 eV on a centre and 1 point on a share nine times in ten, but another choice of orbitals often changes a share by 10 to 60% of itself, and typically moves a centre by 0.1 eV, or by 0.3 for an early metal's d and 0.7 for a metal's p."}, "notes": ["Our DFT code projects the states on free atoms' orbitals, made orthogonal by Löwdin's method, and our own script averages over energy, so counts and shares are approximate.", "A shell's centre is the mean energy of the middle 80% of its filled states, over all its element's atoms, and its marks are the means around their 10% and 90% points. Its count includes its share of the bonds, so a formally empty shell has one too.", "Energies are from the Fermi level, and states are counted down to −12 eV, or −17 for Zr 4d and P 3p. A shell may have gaps between its marks, so its centre is a mean and needn't be a level. Weight in a distant band can pull a mark far out, and the centre too.", "Densities of states are of both spins, and are converged to about 5%, except beside narrow peaks and in dips. Those at the Fermi level are averaged over about 0.1 eV, so beside a steep edge they take in its tail.", "The rest of the states lies in shells that aren't named, such as most elements' outer s, or in no orbital, as between the atoms. Most metals' empty p shells aren't projected on, so their neighbours' counts and shares take in part of that weight.", "The remaining notes are on the crystal's structure and ground state.", "r²SCAN puts the magnetic metals Cr, Fe and Co too low in energy beside many of their compounds, so one that has been made can seem unstable, most of all where that element is among its competing phases.", "r²SCAN can give a metal moments that are too large, or that the real one lacks, and can choose the wrong order."], "caution": "The crystal's structure or ground state is in some doubt; see the notes after the results.", "values": {"filled_shells": {"Zr 4d": {"electrons_per_atom": 3.2, "centre_eV": -3.21, "lower_mark_eV": null, "upper_mark_eV": -0.7}, "Fe 3d": {"electrons_per_atom": 6.9, "centre_eV": -2.58, "lower_mark_eV": -5.0, "upper_mark_eV": -0.6}, "P 3p": {"electrons_per_atom": 3.9, "centre_eV": -4.75, "lower_mark_eV": -6.4, "upper_mark_eV": -2.3}}, "states_at_the_fermi_level_per_eV_per_atom": 0.62, "mean_states_per_eV_per_atom_in_ranges_from_the_fermi_level": {"−1.5 to 0 eV": 0.71, "−0.3 to 0 eV": 0.56, "0 to 0.3 eV": 0.67, "0 to 1.5 eV": 0.7}, "shares_at_the_fermi_level_percent": {"Fe 3d": 66, "Zr 4d": 18, "P 3p": 7, "the rest": 9}, "states_at_the_fermi_level_per_eV_per_atom_of_its_element": {"Zr 4d": 0.55, "Fe 3d": 1.03, "P 3p": 0.12}}, "structure": {"cell": {"a": 3.761, "c": 6.033}, "sites": [["Zr", "1a", 0, 0, 0], ["Fe", "2d", "1/3", "2/3", 0.3551], ["P", "2d", "1/3", "2/3", 0.7324]], "relaxed_in": "r²SCAN", "starting_structure": "a guess, made by putting other elements into a known structure and scaling its cell"}, "ground_state": {"method": "r²SCAN", "program": "our DFT code", "energy_above_hull_meV_per_atom": 55, "magnetic_order": "antiferromagnetic"}, "notes_on_the_results": {"notes": ["Part of Zr 4d lies far down, among the s bands, which pull its lower mark down to −8.2 eV, so that isn't given as a value.", "Within 1.5 eV of the Fermi level the density of states, per eV and atom and averaged over about 0.1 eV, is highest (0.93) at the lower end of that range. Within 1.5 eV of the Fermi level it is lowest (0.39) at −0.35 eV.", "The remaining notes are on the crystal's structure and ground state.", "Another structure of this formula, one from OQMD in space group I4/mmm, lies 9 meV per atom below the crystal.", "In its magnetic order, a distortion strains the crystal by up to 0.4%, which is averaged out in the structure that is given."]}, "run_times": {"this_property": ["Our DFT code, r²SCAN single point with density of states (10 atoms, 600 k-points, 3,888-point k-mesh for the density of states, spin-polarised): 94 s on 16 vCPUs (AMD EPYC)."]}}